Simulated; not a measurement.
{"formula": "GaAm3O6", "space_group": "Cmc2_1", "property": "band gap", "method": {"name": "HSE06, without phonons or spin–orbit coupling", "program": "our DFT code", "known_error": "We have no test on such magnets, and in our tests on four magnetic dioxides of actinides HSE06 missed the measured gap by 0.3 eV on average."}, "notes": ["The least direct gap is taken within one spin.", "With americium this gap may depend on the code: in our one test, of its diiodide, VASP's was 0.4 eV narrower than our DFT code's.", "HSE06 with spin–orbit coupling isn't set up here for magnets.", "Spin–orbit coupling, which is left out, splits a partly filled f shell, and may change this gap markedly.", "Coordinates of k are in the reciprocal axes of the conventional cell.", "The remaining notes are on the crystal's structure and ground state.", "Nearly all the compounds of Am from which the hull is built are copies of like elements' compounds, so a missing competing phase is likelier than usual.", "A partly filled 5f shell has several states in r²SCAN, and a calculation can end in one that is up to 0.1 eV per atom above the lowest, with another gap and another ranking of the magnetic orders. In our tests against measurement, r²SCAN bound trivalent americium too weakly, by about 0.8 eV for each Am atom, and tetravalent by 0.4. So it can make americium divalent where it really isn't.", "The ground state's moments on americium are the spins alone, without the orbital moments that spin–orbit coupling brings. In trivalent americium, the usual kind, the orbital moment cancels the spin, so americium may really have no moment.", "r²SCAN puts the filled 5f levels of americium too high and the empty ones too low, so the real gap may be much wider than r²SCAN's, as it was by 1.5 to 2 eV in our tests of three dioxides.", "The ground state's two gaps alone don't show whether spin–orbit coupling has inverted the bands.", "r²SCAN can choose the wrong magnetic order, or give one to a crystal that really has none."], "structure": {"cell": {"a": 9.13, "b": 11.497, "c": 5.555}, "sites": [["Ga", "4a", 0, 0.1911, 0], ["Am", "4a", 0, 0.3938, 0.4239], ["Am", "8b", 0.1927, 0.1058, 0.4622], ["O", "4a", 0, 0.0417, 0.1289], ["O", "4a", 0, 0.2141, 0.6733], ["O", "8b", 0.1525, 0.262, 0.1724], ["O", "8b", 0.1591, 0.4848, 0.6948]], "relaxed_in": "r²SCAN", "starting_structure": "a guess, made by putting other elements into another crystal's structure, with its cell estimated from like compounds, by learned potentials and a fit to DFT's volumes"}, "values": {"band_gap_eV": 2.67, "gap_type": "indirect", "valence_top_at": "zone-boundary point k = (0, 1, 0)", "conduction_bottom_at": "zone-boundary point k = (0, 0, 0.5)", "least_direct_gap_eV": 2.78, "least_direct_gap_at": "zone-boundary point k = (0, 1, 0)", "band_gap_with_spin_orbit_eV": null}, "ground_state": {"method": "r²SCAN", "program": "our DFT code", "energy_above_hull_meV_per_atom": 0, "band_gap_eV": 0.28, "band_gap_with_spin_orbit_eV": 0.07, "magnetic_order": "ferromagnetic"}, "notes_on_the_results": {"notes": ["Both edges belong to the majority spin."]}, "run_times": {"this_property": ["Our DFT code, HSE06 single point with band energies, 2 runs (20 atoms, 36 k-points, bands at 9 k-points, spin-polarised): 12 to 16 min each on 16 vCPUs.", "Our DFT code, PBEsol+U single point, 2 runs (20 atoms, 8 k-points, spin-polarised): 35 s each on 4 vCPUs (Intel Xeon).", "Our DFT code, PBEsol+U search for the lowest filling of the orbitals (20 atoms, 8 k-points, spin-polarised, light settings): 2.3 min on 4 vCPUs (Intel Xeon).", "Together these used 7.6 vCPU-hours."]}}